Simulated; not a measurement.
{"property": "capture of carriers at a defect's level", "host": "α-Al₂O₃", "formula": "Al2O3", "space_group": "R-3c", "defect": "Mg on a site of Al next to Si on a site of Al", "symbol": "Mg_Al–Si_Al", "level": "(-1/-2)", "method": "Every value is calculated by DFT, and not measured, in our plane-wave PAW DFT code. Each is under its method's name: the screened hybrid HSE06; DD-r²SCAN, which is r²SCAN with a share of 1/ε∞ = 0.322 of unscreened exact exchange; the middle-range hybrid HISS; or plain r²SCAN, whose gap is too narrow. The cell has 190 sites, on r²SCAN's lattice, with one mean-value k-point and smooth cutoffs centred on 510 eV (HSE06 and HISS) and 540 eV (DD-r²SCAN and r²SCAN). Each charge's start came from a search of many sites, shapes and spins in r²SCAN and HSE06, on an earlier build. HSE06 relaxed those starts. To find two states that a downhill path joins, one charge's structure is then given the other charge and relaxed. Each method relaxed both states at those spins, and followed each along the line through the minima, with closed shells kept unpolarised. Lower electronic states were searched for at both minima's structures, and not at the other points. The points take a looser SCF tolerance than the default, which moved a test's energy by under 0.2 meV. Where the carrier leaves its orbital on the defect, the difference of the two curves is extended as a straight line. Levels have Kumagai and Oba's correction (Phys. Rev. B 89, 195205), and count from that method's own band edges. The ions beyond the cell are added, as a second vibration that a point charge displaces, to the relaxation energies, Huang–Rhys factors, light, barriers and cross-sections. Cross-sections follow Alkauskas, Yan and Van de Walle (Phys. Rev. B 90, 075202), on each method's anharmonic curves. All take HSE06's electron–phonon coupling with the bands within 26 meV of the edge, uncorrected for the cell's charge, and a point charge's Sommerfeld factor at HSE06's harmonic mean mass. That analysis is by our own code. There is no spin–orbit coupling, dispersion term, vibrational entropy or narrowing of the gap by vibrations.", "lab_check": {"result": "This kind missed most of the marks that were set before it was compared with measurements. Only its levels passed. The figures are HSE06's, mostly for Si, Ge and GaN, and no gate oxide or silicon nitride was checked.", "levels": "Passed in HSE06 and DD-r²SCAN, and missed in the other two. 55 of 57 were found, and missed by 0.13 eV on average (10% of the gap), and by up to 0.67. DD-r²SCAN's missed by 0.13, HISS's by 0.18 and r²SCAN's by 0.28. Differences within a host missed by 0.14 eV, which is 90% of their mean size, though those over 0.2 eV had the right sign in 93% of pairs. The only three in oxides (Ga₂O₃ and ZnO) were all about 0.4 eV too shallow (34 to 71% of their depth). HSE06's gaps of GaN and AlN are 8% too narrow, and the other hybrids' 5 to 16% too wide. Oxides' gaps may be further off.", "relaxation_energies": "Missed. 20 were too large by 0.17 eV on average (53% of the measured mean), as an offset and not a factor, and the other hybrids' were larger still. In GaN about 0.07 eV of that comes from how the measured ones are defined. Changes within a host were good to 28%, and those over 0.1 eV had the right sign in 96% of pairs. Ten phonon energies were 37% too low, largely as they leave out the ions beyond the cell.", "light": "Missed. All 16 energies were too low, by 0.45 eV on average (17%; DD-r²SCAN's missed by 12% and HISS's by 11%) and by up to 1.3 in ZnO, though changes over 0.2 eV within a host all had the right sign. Ten widths in GaN were within 11% on average, but their order was unreliable.", "cross_sections": "Missed badly. 30 of 44 got a value. The 16 that release under three times their relaxation energy were off by a median factor of 10, and by up to 10⁵. The other 14 were off by a median factor of about 6,000, and by up to 10¹⁰ or more, nearly all too low, as were all 7 at attractive centres.", "barriers": "Missed. The cross-sections' own had a value for only 11, which missed by 0.02 eV on average, or as much as their size. Of the 16 classical barriers on the curves, 8 were under 0.1 eV, and the rest were 0.12 to 2.3 eV. So a high barrier or a small cross-section here doesn't show that the real capture is slow."}, "known_error": "A random sample, of 69 levels of 25 defects, was repeated in HSE06 in a cell about twice as large, at one k-point. In gaps over 2 eV the levels moved by 0.3% of the gap on average, the relaxation energies by 1.5% of their mean and the barriers by 5% of theirs. In narrower gaps those were 1.3%, 7% and 27%, the last mostly in a few cases. Cross-sections typically moved under twofold, but at worst by over 10⁵ (in Ge). By the later, fuller set of those repeats, about one in nine distances between the minima, and one in seven Huang–Rhys factors, moved by 10% or more. Searching 26 crossings in all coordinates changed their barriers by about 20% of their mean, and lowered 5 by over 0.1 eV. In a small cell, VASP's HSE06 repeated 172 sums of the two relaxation energies to 0.3% of their mean in the wider gaps, and to 0.5% in the narrower. In one more it ended in another electronic state, and was 55% higher. A barrier that rests on an extended curve is rough. Searching 61 defects again, with three times the random moves, found a lower state at 7 of their 183 stable charges (4%).", "definitions": "Q is the mass-weighted distance along the straight line from the higher charge's minimum (x = 0) to the lower's (x = 1). A charge's relaxation energy is its energy at the other's structure above its own minimum. Its phonon energy is from the cell's curvature along Q about that minimum, and its Huang–Rhys factor counts the phonons in its relaxation. A barrier on the curves is the least classical energy at which the two states meet, with the carrier at its band's edge. Tunnelling or a crossing off the line can make a real activation energy far lower, and a repulsive centre's field adds to it. Marcus's is (released − λ)²/4λ, for the mean relaxation energy λ, where the two are within twofold. A capture is inverted if it releases more than the final charge's relaxation energy. Light's energies are vertical ones, between the level and that band's edge. They're given where they lie in the gap and both charges keep the carrier on the defect, and don't show that it glows. A width is at half height, for a Gaussian. It takes one vibration along the line for all those in the cell, and so is narrower than they would give wherever soft and stiff ones both take part. A cross-section is for direct capture by many phonons alone, into one final structure, and is the coefficient over √(3kT/m), with the density-of-states mass. It leaves out capture through excited or hydrogen-like states, other vibrations, Auger capture and light, so a real one can be far larger. The carrier is taken to be in its band, though many oxides trap holes by themselves. A host's atom between the sites, with an empty site beside it, has sometimes just swung aside by about 1 Å, with its bonds whole. A small v is a vacancy.", "notes_with_values_in_HSE06_unless_they_name_another_method": ["Some of these results are doubtful; see the notes after them."], "band_gap_eV": {"HSE06": 8.11, "DD-r²SCAN": 10.15, "HISS": 9.45, "r²SCAN": 7.15}, "level_above_valence_band_eV": {"HSE06": 6.08, "DD-r²SCAN": 7.36, "HISS": 6.85, "r²SCAN": 5.41}, "distance_between_the_minima_u½Å": {"HSE06": 1.85, "DD-r²SCAN": 1.9, "HISS": 1.91, "r²SCAN": 1.85}, "longest_move_of_an_atom_Å": {"HSE06": 0.19, "DD-r²SCAN": 0.2, "HISS": 0.2, "r²SCAN": 0.19}, "part_of_each_relaxation_energy_from_ions_beyond_the_cell_eV": 0.39, "states": [{"charge": -1, "net_spin_μB": 1, "structure_in_HSE06": "One Mg lies on a 6-fold site of Al, with 6 O at 1.92 to 2.12 Å. One Si lies between the sites, with 3 O at 1.64 to 1.67 Å. A 6-fold site of Al is empty, 3.27 Å from the Mg and 1.20 Å from the Si. Those two atoms are 2.86 Å apart.", "relaxation_energy_eV": {"HSE06": 1.95, "DD-r²SCAN": 2.1, "HISS": 2.12, "r²SCAN": 1.95}, "phonon_energy_meV": {"HSE06": 60, "DD-r²SCAN": 61, "HISS": 60, "r²SCAN": 59}, "Huang_Rhys_factor": {"HSE06": 30.0, "DD-r²SCAN": 32.0, "HISS": 32.0, "r²SCAN": 30.0}}, {"charge": -2, "net_spin_μB": 0, "structure_in_HSE06": "One Mg lies on a 6-fold site of Al, with 6 O at 1.93 to 2.12 Å. One Si lies between the sites, with 3 O at 1.68 to 1.72 Å. A 6-fold site of Al is empty, 3.27 Å from the Mg and 1.34 Å from the Si. Those two atoms are 2.82 Å apart.", "relaxation_energy_eV": {"HSE06": 2.0, "DD-r²SCAN": 2.19, "HISS": 2.24, "r²SCAN": 1.95}, "phonon_energy_meV": {"HSE06": 69, "DD-r²SCAN": 70, "HISS": 71, "r²SCAN": 69}, "Huang_Rhys_factor": {"HSE06": 27.0, "DD-r²SCAN": 29.0, "HISS": 30.0, "r²SCAN": 26.0}}], "electron_capture": {"reaction": "Mg_Al–Si_Al(-1) + e⁻ → Mg_Al–Si_Al(-2)", "centre": "repulsive", "energy_released_eV": {"HSE06": 2.04, "DD-r²SCAN": 2.79, "HISS": 2.59, "r²SCAN": 1.74}, "barrier_on_the_curves_eV": {"HSE06": 0.0, "DD-r²SCAN": 0.05, "HISS": 0.01, "r²SCAN": 0.01}, "Marcus's_barrier_eV": {"HSE06": 0.0, "DD-r²SCAN": 0.05, "HISS": 0.02, "r²SCAN": 0.01}, "emitted_light_eV": {"DD-r²SCAN": 0.59, "HISS": 0.35}, "absorbed_light_that_frees_the_carrier_eV": {"HSE06": 3.99, "DD-r²SCAN": 4.89, "HISS": 4.71, "r²SCAN": 3.68}, "direct_multiphonon_cross_section_at_300_K_cm²": {"HSE06": 1.2e-15, "DD-r²SCAN": 4.9e-16, "HISS": 9.2e-16, "r²SCAN": 9.9e-16}, "its_range_among_the_hybrids_in_decades": 0.4, "in_HSE06": {"coupling_eV_per_u½Å": 0.19, "coupling_taken_at": "Mg_Al–Si_Al(-2)", "Sommerfeld_factor_at_300_K": 0.011, "coefficient_at_300_K_cm³_per_s": 2.3e-08, "cross_section_cm²": {"150 K": 3.5e-16, "450 K": 2e-15}, "its_activation_energy_near_300_K_eV": 0.04}}, "hole_capture": {"reaction": "Mg_Al–Si_Al(-2) + h⁺ → Mg_Al–Si_Al(-1)", "centre": "attractive", "energy_released_eV": {"HSE06": 6.08, "DD-r²SCAN": 7.36, "HISS": 6.85, "r²SCAN": 5.41}, "barrier_on_the_curves_eV": {"HSE06": "over 2.5", "DD-r²SCAN": "over 2.5", "HISS": "over 2.5"}, "Marcus's_barrier_eV": {"HSE06": 2.12, "DD-r²SCAN": "over 2.5", "HISS": "over 2.5", "r²SCAN": 1.54}, "emitted_light_eV": {"HSE06": 4.12, "DD-r²SCAN": 5.26, "HISS": 4.74, "r²SCAN": 3.47}, "its_width_at_0_K_eV": {"HSE06": 0.86, "DD-r²SCAN": 0.9, "HISS": 0.9, "r²SCAN": 0.86}, "absorbed_light_that_frees_the_carrier_eV": {"HSE06": 8.08, "DD-r²SCAN": 9.56, "HISS": 9.1}, "doubts_on_the_cross_section": "In HSE06 the capture releases over three times its relaxation energy, where one vibration gives far too little, and other routes usually take over. An attractive centre often captures much faster through its hydrogen-like states.", "direct_multiphonon_cross_section_at_300_K_cm²": {"HSE06": "under 1e-24", "DD-r²SCAN": "under 1e-24", "HISS": "under 1e-24", "r²SCAN": "under 1e-24"}, "in_HSE06": {"coupling_eV_per_u½Å": 0.015, "coupling_taken_at": "Mg_Al–Si_Al(-1)", "Sommerfeld_factor_at_300_K": 31.0}}, "agreement_between_methods": {"the_level_lies": {"in the gap's upper half": "HSE06, DD-r²SCAN, HISS and r²SCAN"}, "the_lower_barrier_on_the_curves_is": {"the electron's": "HSE06, DD-r²SCAN, HISS and r²SCAN"}, "the_electron's_capture_is": {"inverted": "HSE06, DD-r²SCAN and HISS", "not inverted": "r²SCAN"}, "the_hole's_capture_is": {"inverted": "HSE06, DD-r²SCAN, HISS and r²SCAN"}, "range_of_λ_among_the_hybrids_as_percent_of_its_mean": 10}, "atoms_in_HSE06": {"orbital_that_takes_the_carrier": "By Löwdin's projections at x = 0.5 and one k-point, which can make like atoms differ, it has 44% on Si1 (mostly p), 10% on Al1 (mostly p), 8% on O11 (mostly p), 7% on O12 (mostly p) and 7% on O13 (mostly p), and 2% on the half of the atoms that is furthest from the defect.", "columns": "atom | place at x = 0, in Å from the defect's middle | move to x = 1, in Å | moments at x = 0 and 1, in μB | Bader charges likewise", "nearest_atoms": ["Mg1 | 1.62 0.96 0.70 | -0.01 0.00 0.02 | 0.01 0.00 | 1.74 1.74", "Si1 | -0.81 -0.48 0.25 | 0.01 0.00 0.14 | 0.41 0.00 | 2.50 1.79", "O1 | 0.77 -0.65 -0.14 | 0.01 -0.02 -0.01 | 0.05 0.00 | -1.72 -1.73", "O2 | -1.58 0.95 -0.10 | 0.00 0.02 0.00 | 0.06 0.00 | -1.73 -1.73", "O3 | -1.70 -1.85 -0.09 | -0.01 -0.01 0.00 | 0.05 0.00 | -1.73 -1.74", "O4 | 3.35 1.03 -0.14 | -0.01 0.00 0.00 | 0.00 0.00 | -1.72 -1.72", "O5 | 0.55 2.35 -0.14 | 0.01 0.00 0.00 | 0.00 0.00 | -1.72 -1.72", "O6 | 2.35 2.21 2.13 | 0.04 0.02 0.01 | 0.00 0.00 | -1.72 -1.72", "O7 | 2.30 -0.41 2.12 | 0.00 0.00 0.00 | 0.00 0.00 | -1.72 -1.72", "O8 | -2.35 -0.48 -2.37 | 0.00 0.00 -0.02 | 0.00 0.00 | -1.71 -1.71", "O9 | -0.05 0.87 -2.37 | 0.00 0.00 -0.02 | 0.00 0.00 | -1.71 -1.71", "O10 | -0.04 -1.82 -2.39 | 0.00 -0.01 -0.02 | 0.00 0.00 | -1.71 -1.71", "O11 | 0.07 0.99 2.14 | 0.06 0.16 0.09 | 0.09 0.00 | -1.71 -1.73", "O12 | -0.04 -2.03 2.09 | 0.08 -0.14 0.05 | 0.08 0.00 | -1.72 -1.73", "O13 | -2.54 -0.38 2.09 | -0.14 0.01 0.05 | 0.08 0.00 | -1.72 -1.73", "Al1 | -0.81 -0.46 2.90 | 0.02 0.03 -0.16 | 0.08 0.00 | 2.58 2.54", "Al2 | 1.58 0.91 3.35 | 0.00 0.02 0.02 | 0.01 0.00 | 2.59 2.59", "O14 | 0.64 -0.47 4.22 | 0.01 0.00 -0.02 | 0.00 0.00 | -1.72 -1.72", "Al3 | -0.81 -3.23 3.41 | 0.01 0.00 0.01 | 0.01 0.00 | 2.59 2.59", "O15 | -1.54 -1.74 4.21 | -0.01 0.00 -0.01 | 0.00 0.00 | -1.73 -1.72", "O16 | -1.56 0.79 4.24 | 0.00 0.01 -0.01 | 0.00 0.00 | -1.73 -1.73"]}, "curves_in_HSE06": {"columns": "x | Q in u½Å | the cell's energy in eV above its own minimum, of Mg_Al–Si_Al(-1) | of Mg_Al–Si_Al(-2). Brackets mark a point that the curve leaves out, as one charge's electrons are changing their state there or before it, and a dash one that wasn't obtained.", "points": ["-1.40 | -2.59 | 2.554 | –", "-1.01 | -1.87 | 1.387 | (4.382)", "-0.65 | -1.20 | 0.591 | (3.445)", "-0.31 | -0.57 | 0.134 | 2.480", "0.00 | 0.00 | 0.000 | 1.605", "0.25 | 0.46 | 0.093 | 0.960", "0.50 | 0.92 | 0.378 | 0.448", "0.75 | 1.39 | 0.864 | 0.117", "1.00 | 1.85 | 1.560 | 0.000", "1.28 | 2.36 | 2.584 | 0.154", "1.54 | 2.85 | 3.828 | 0.613", "1.81 | 3.34 | 5.343 | 1.414", "2.08 | 3.85 | 7.172 | 2.616"]}, "host_crystal": {"primitive_cell_Å": ["-4.7596 0.0000 0.0000", "2.3798 -4.1219 0.0000", "-2.3798 1.3740 4.3321"], "supercell_matrix": [[-2, -3, -1], [0, 2, -1], [3, 0, -1]], "nearest_image_Å": 12.7, "means_over_directions_in_r²SCAN": {"optical_permittivity": 3.1, "static_permittivity": 10.1, "mean_longitudinal_optical_phonon_meV": 108}, "masses_of_one_band_and_valley_in_HSE06": {"electron": {"density_of_states": 0.38, "harmonic_mean": 0.38}, "hole": {"density_of_states": 2.1, "harmonic_mean": 0.9}}}, "notes_on_the_results": {"notes_with_values_in_HSE06_unless_they_name_another_method": ["This Mg_Al–Si_Al(-1) lies 0.57 eV above the lowest that was found at that charge, and so is metastable. The level between the two charges' lowest states is at 6.65 eV from the valence band's edge.", "In Mg_Al–Si_Al(-1), Si has left its site.", "Mg_Al–Si_Al(-1) is never the lowest charge (a negative U), by at least 0.69 eV: 0 and -2 are equal at 7.34 eV from the valence band's edge.", "In Mg_Al–Si_Al(-2), Si has left its site.", "In the search for starts this pair at -2 lay above its separated parts at every Fermi level, so there it isn't bound, and would last only while they can't move."]}, "run_times": ["HSE06 relaxation and search for lower electronic states in our DFT code, 4 runs (190 atoms): 19 to 32 s each on one H100.", "HSE06 in our DFT code: both charges' relaxations, the points of both curves, and the searches for lower electronic states (190 atoms): 151 s on one H100.", "HSE06 relaxation of the perfect supercell, and band edges in the primitive cell, in our DFT code (190 atoms): 22 s on one H200.", "HSE06 electron–phonon couplings with the band edges in our DFT code (190 atoms): 112 s on one H100.", "DD-r²SCAN in our DFT code: both charges' relaxations, the points of both curves, and the searches for lower electronic states (190 atoms): 190 s on one H100.", "DD-r²SCAN relaxation of the perfect supercell, and band edges in the primitive cell, in our DFT code (190 atoms): 14 s on one H200.", "HISS in our DFT code: both charges' relaxations, the points of both curves, and the searches for lower electronic states (190 atoms): 192 s on one H100.", "HISS relaxation of the perfect supercell, and band edges in the primitive cell, in our DFT code (190 atoms): 28 s on one H200.", "r²SCAN in our DFT code: both charges' relaxations, the points of both curves, and the searches for lower electronic states (190 atoms): 671 s on 32 vCPUs (AMD EPYC 9755).", "r²SCAN relaxation of the perfect supercell, and band edges in the primitive cell, in our DFT code (190 atoms): 12 s on 32 vCPUs (AMD EPYC)."]}